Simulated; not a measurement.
{"formula": "In5Ga2Sn4", "space_group": "C2/m", "property": "Mössbauer parameters", "of": {"nucleus": "119Sn"}, "method": {"name": "r²SCAN", "program": "dft", "known_error": "In our tests its isomer shifts missed 27 measured ones by 0.12 mm/s on average, and its splittings were typically a quarter off, and too large for tin(II)."}, "notes": ["The parameters are for atoms at rest. Velocities are for the γ ray of 23.87 keV. The splitting has the sign of eQVzz, for the excited level's tabulated quadrupole moment Q of −132 mb (Stone, IAEA, INDC(NDS)-0833, 2021). A site's number counts its element's sites in the structure's order.", "The isomer shift is against CaSnO₃ or SnO₂, from the density at the nucleus by a straight line that is fitted to the measured shifts of 27 sites. How well it ranks similar crystals hasn't been tested.", "Spin–orbit coupling is left out, which can move the gradients at and beside In and Sn. In our tests it moved some heavy elements' by next to nothing, and Bi's in Bi₂Se₃ by over half.", "The remaining notes are on the crystal's structure and ground state.", "r²SCAN puts grey tin, the reference for Sn, about 0.1 eV per atom too far below white tin, the metal (against the real difference in Mehl et al., arXiv:2010.07168). So a metal's formation energy can be about 0.1 eV too high for each Sn atom, as our fit to measured intermetallics also finds, with a wide scatter. That changes its energy above the hull only where elemental Sn is a competing phase."], "caution": "Some of these results are doubtful; see the notes after them.", "values": {"sites": {"Sn1": {"isomer_shift_mm_per_s": 2.61, "quadrupole_splitting_mm_per_s": 0.61, "Vzz_1e21_V_per_m2": -7.39, "asymmetry": 0.08, "Vzz_axis": "along its bonds to Ga and In"}, "Sn2": {"isomer_shift_mm_per_s": 2.68, "quadrupole_splitting_mm_per_s": null}}, "mean_isomer_shift_mm_per_s": 2.65}, "structure": {"cell": {"a": 19.847, "b": 3.241, "c": 9.012, "beta": 102.26}, "sites": [["In", "2a", 0, 0, 0], ["In", "4i", 0.3173, 0, 0.0909], ["In", "4i", 0.3734, 0, 0.7979], ["Ga", "4i", 0.0868, 0, 0.456], ["Sn", "4i", 0.2222, 0, 0.6306], ["Sn", "4i", 0.4656, 0, 0.3038]], "relaxed_in": "r²SCAN", "starting_structure": "a calculated one from the Alexandria database"}, "ground_state": {"method": "r²SCAN", "program": "dft", "energy_above_hull_meV_per_atom": 94, "magnetic_order": "none"}, "notes_on_the_results": {"notes": ["At Sn2 the quadrupole splitting comes out as 0.14 mm/s in size. That isn't given as a value, since a coarser mesh of k-points changes it by 0.05 mm/s.", "By Löwdin's projections, Sn1's valence shell holds 1.51 s and 2.36 p electrons, of which the p orbital along the axis of Vzz holds 0.83 electrons, and the two across it 0.77 each on average. These counts move charge from anions to cations, so they compare only between sites with like neighbours, and to about 0.03 electron. In our tests an imbalance of under 0.2 electron followed the gradient poorly. In a few test crystals an s electron was worth about +3.6 mm/s of shift, and a p electron −0.4."]}, "run_times": {"this_property": ["r²SCAN single point with electric field gradients, 2 runs (11 atoms): 16 s (800 k-points) and 20 s (360 k-points) on 16 vCPUs.", "r²SCAN single point (11 atoms, 320 k-points): 10 s on 16 vCPUs (AMD EPYC).", "Together these used 12 vCPU-minutes."]}}